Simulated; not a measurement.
{"formula": "C2H8INS", "space_group": "P2_1/c", "property": "band gap", "method": {"name": "HSE06, without phonons or spin–orbit coupling, but for the values that name the coupling", "program": "dft", "known_error": "In our tests on crystals of molecules or rare-gas atoms, HSE06's gap was 2 to 4.6 eV narrower than our G₀W₀'s and 3.8 narrower than one measured band gap, though 0.3 above one edge of absorption."}, "notes": ["The change that spin–orbit coupling makes to the gap is from HSE06 made self-consistent with it.", "Coordinates of k are in the reciprocal axes of the conventional cell."], "structure": {"cell": {"a": 7.798, "b": 9.094, "c": 8.923, "beta": 103.04}, "sites": [["C", "4e", 0.1267, 0.1804, 0.2887], ["C", "4e", 0.1642, 0.0692, 0.1748], ["H", "4e", -0.0155, 0.1857, 0.2776], ["H", "4e", 0.1166, 0.5391, 0.6985], ["H", "4e", 0.104, 0.1003, 0.0566], ["H", "4e", 0.1874, 0.1487, 0.4069], ["H", "4e", 0.3659, 0.1541, 0.831], ["H", "4e", 0.3748, 0.5373, 0.6187], ["H", "4e", 0.4126, 0.144, 0.1457], ["H", "4e", 0.4232, 0.0336, 0.2964], ["N", "4e", 0.3564, 0.0529, 0.1847], ["S", "4e", 0.1972, 0.1343, 0.7523], ["I", "4e", 0.3495, 0.72, 0.9799]], "relaxed_in": "r²SCAN+rVV10", "starting_structure": "a measured one from the Crystallography Open Database"}, "values": {"band_gap_eV": 5.12, "gap_type": "direct", "valence_top_at": "Γ", "conduction_bottom_at": "Γ", "least_direct_gap_eV": 5.12, "band_gap_with_spin_orbit_eV": 4.94, "least_direct_gap_with_spin_orbit_eV": 4.94}, "ground_state": {"method": "r²SCAN+rVV10", "program": "dft", "energy_above_hull_meV_per_atom": 73, "band_gap_eV": 4.43, "band_gap_with_spin_orbit_eV": 4.27, "magnetic_order": "none"}, "notes_on_the_results": {"notes": ["The valence bands are as high at the zone-boundary point k = (0.5, 0, 0), to within 0.01 eV."]}, "run_times": {"this_property": ["HSE06 single point with band energies (52 atoms, 8 k-points, bands at 4 k-points): 45 s on 16 vCPUs (Intel Xeon).", "HSE06 single point (52 atoms, 8 k-points): 22 s on 16 vCPUs (Intel Xeon).", "HSE06+SOC single point (52 atoms, 8 k-points): 3.9 min on 16 vCPUs (Intel Xeon).", "Together these used 80 vCPU-minutes."]}}